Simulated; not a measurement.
{"formula": "Yb3TlN", "space_group": "Pm-3m", "property": "orbital make-up of the electronic states", "method": {"name": "r²SCAN, with Löwdin's projections of the states", "program": "our DFT code", "known_error": "In our tests on 61 crystals, our DFT code and VASP agreed within 0.05 eV on a centre and 1 point on a share nine times in ten, but another choice of orbitals often changes a share by 10 to 60% of itself, and typically moves a centre by 0.1 eV, or by 0.3 for an early metal's d and 0.7 for a metal's p."}, "notes": ["Our DFT code projects the states on free atoms' orbitals, made orthogonal by Löwdin's method, and our own script averages over energy, so counts and shares are approximate.", "A shell's centre is the mean energy of the middle 80% of its filled states, over all its element's atoms, and its marks are the means around their 10% and 90% points. Its count includes its share of the bonds, so a formally empty shell has one too.", "What a shell has below the lowest energy that is counted, as in the 2s bands of N, O and F, is left out, so its count can be short.", "Energies are from the Fermi level, and states are counted down to −12 eV, or −17 for Tl 6s. A shell may have gaps between its marks, so its centre is a mean and needn't be a level. Weight in a distant band can pull a mark far out, and the centre too.", "Densities of states are of both spins, and are converged to about 5%, except beside narrow peaks and in dips. Those at the Fermi level are averaged over about 0.1 eV, so beside a steep edge they take in its tail.", "The rest of the states lies in shells that aren't named, such as most elements' outer s, or in no orbital, as between the atoms. Most metals' empty p shells aren't projected on, so their neighbours' counts and shares take in part of that weight.", "The d shell of Yb is wide enough to take in part of the neighbours' states, so its weight in the filled states and at the Fermi level can be too high.", "These states are calculated without spin–orbit coupling, which would split Tl 6p and Yb 4f.", "The remaining notes are on the crystal's structure and ground state.", "r²SCAN binds trivalent Yb too weakly, by about 0.6 eV for each Yb atom beyond its usual error, and divalent YbCl₂ by 0.4, in our tests against measurement. It also puts Yb's filled 4f levels too high, which narrows the gap of a compound of divalent Yb or closes it."], "caution": "The crystal's structure or ground state is in some doubt; see the notes after the results.", "values": {"filled_shells": {"Yb 5d": {"electrons_per_atom": 1.5, "centre_eV": -2.36, "lower_mark_eV": -6.5, "upper_mark_eV": -0.3}, "Yb 4f": {"electrons_per_atom": 13.5, "centre_eV": -0.77, "lower_mark_eV": -1.2, "upper_mark_eV": -0.3}, "Tl 6s": {"electrons_per_atom": 1.1, "centre_eV": -6.62, "lower_mark_eV": -7.1, "upper_mark_eV": -4.9}, "Tl 6p": {"electrons_per_atom": 2.2, "centre_eV": -1.11, "lower_mark_eV": -2.8, "upper_mark_eV": -0.3}, "N 2p": {"electrons_per_atom": 4.1, "centre_eV": -2.96, "lower_mark_eV": -4.0, "upper_mark_eV": -1.3}}, "states_at_the_fermi_level_per_eV_per_atom": 2.39, "mean_states_per_eV_per_atom_in_ranges_from_the_fermi_level": {"−1.5 to 0 eV": 5.87, "−0.3 to 0 eV": 3.0, "0 to 0.3 eV": 1.26, "0 to 1.5 eV": 0.35}, "shares_at_the_fermi_level_percent": {"Yb 4f": 84, "Yb 5d": 10, "Tl 6p": 5, "N 2p": 1, "the rest": 1}, "states_at_the_fermi_level_per_eV_per_atom_of_its_element": {"Yb 5d": 0.39, "Yb 4f": 3.32, "Tl 6s": 0.01, "Tl 6p": 0.54, "N 2p": 0.16}}, "structure": {"cell": {"a": 4.793}, "sites": [["Yb", "3c", 0, 0.5, 0.5], ["Tl", "1a", 0, 0, 0], ["N", "1b", 0.5, 0.5, 0.5]], "relaxed_in": "r²SCAN", "starting_structure": "a calculated one from the Alexandria database"}, "ground_state": {"method": "r²SCAN", "program": "our DFT code", "energy_above_hull_meV_per_atom": 0, "magnetic_order": "ferromagnetic"}, "notes_on_the_results": {"notes": ["Within 1.5 eV of the Fermi level the density of states, per eV and atom and averaged over about 0.1 eV, is highest (17.98) at −0.85 eV. It stays above half of that from −1.03 to −0.73 eV. Within 1.5 eV of the Fermi level it is lowest (0.032) at +0.65 eV.", "The remaining notes are on the crystal's structure and ground state.", "DFT often gives a metal weak moments that the real one lacks, so this one's may not be real.", "Spin–orbit coupling takes the ground state's density of states at the Fermi level from 2.39 to 3.85 per eV per atom. So large a change may come from a sharp peak, and is then unreliable.", "Spin–orbit coupling takes the ground state's largest spin moment from 0.43 to 0.29 μB."]}, "run_times": {"this_property": ["Our DFT code, r²SCAN single point with density of states (5 atoms, 8×8×8 k-mesh, 14×14×14 k-mesh for the density of states, spin-polarised): 4.4 min on 4 vCPUs (Intel Xeon)."]}}